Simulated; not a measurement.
{"material": "amorphous SiO₂/largely crystalline HfO₂ with an oxide layer of 50% Ca and 50% Sm", "family": "dipole layers between amorphous silica and largely crystalline hafnia", "design": {"dopant": "Sm", "codopant": "Ca", "share": 50}, "added_cations_1e14_per_cm2": {"Ca": 3.63, "Sm": 3.63}, "method": "Learned potentials made this structure. NEP89 quenched the two films, and PET-MAD relaxed them, and then, with every mass set to 25 u, melted the middle of the stack at 5000 K, held it at 3200 K for 4.5 ps, cooled it to 1400 K in 9 ps and then to 100 K, and relaxed it. r²SCAN in our DFT code at 500 eV (PAW, Γ point, dipole correction) then relaxed it for up to 12 steps, towards 0.12 eV/Å. Atoms tagged 0 stayed where the potentials put them, and those tagged 2 moved as one body. The undoped stacks' and crystalline oxides' values were calculated beforehand in our DFT code, with the same PAW files. A threshold shift is the vacuum step of a blank, which is the same stack with a layer of HfO₂, less this stack's. The learned potential is poor for open 4f shells, so it melted Y in place of Sm, and only the DFT relaxation tells the two apart. There Sm is trivalent, with its 4f electrons held in the core, so their levels are left out of the gap.", "check_against_measurements": "This method missed its check: for six elements, differences between mean shifts were 0.32 V off, where 0.25 was allowed and predicting no change gives 0.44. That supports a large change's direction, and not its size. The other quantities are unchecked. No measured shift was compared for Ca. No measured shift was compared for Sm.", "limits": "There is no silicon channel, gate metal or fixed charge, and the layer was put at the interface by hand. The potentials have no explicit long-range electrostatics. PET-MAD's energies favour large dipoles more than r²SCAN's do, so it probably exaggerates differences between layers. The slab's free faces can set its gap. The melt's height is fixed by an assumed volume for each oxide, which the added thickness mostly repeats.", "note": "This is one small glass. Its step scatters from glass to glass by 0.6 to 1.2 V, depending on the layer, so only the mean of many is a prediction. A state's shares are as our DFT code divides it among the atoms, and another division would give other shares.", "caution": "Some of these results are doubtful; see the notes after them.", "zero_of_the_shifts": "The blank only adds HfO₂ to HfO₂, which should shift nothing, yet its vacuum step lies 0.26 ± 0.05 V from that of the stack with no layer, for an unknown cause. So the zero of these shifts is unsure by about that much, and those from the blank were mostly more negative than the measured ones.", "threshold_shift_of_all_cells_V": {"mean": -0.645, "standard_error": 0.078, "cells": 128, "mean_from_the_stack_with_no_layer": -0.38}, "r2SCAN": {"vacuum_step_hafnia_less_silica_eV": -0.655, "slab_gap_eV": 4.279, "highest_filled_state_shares": {"O": 0.95, "Si": 0.0, "Hf": 0.03, "Ca": 0.02, "Sm": 0.01}, "lowest_empty_state_shares": {"O": 0.48, "Si": 0.03, "Hf": 0.44, "Ca": 0.02, "Sm": 0.03}, "threshold_shift_V": -0.953, "largest_force_left_eV_per_angstrom": 0.086, "dopants": {"Ca": {"effective_coordination_number": 5.2, "oxygen_bond_angstrom": 2.405, "share_of_its_oxygens_on_Si": 0.57, "share_of_its_oxygens_on_Hf": 0.48}, "Sm": {"effective_coordination_number": 5.18, "oxygen_bond_angstrom": 2.301, "share_of_its_oxygens_on_Si": 0.8, "share_of_its_oxygens_on_Hf": 0.25}}, "Si_O_Si_bridges": 38, "oxygens_on_one_Si": 20, "O_O_bonds": 0}, "structure_from_the_learned_potentials": {"cell_angstrom": [10.5, 10.5, 29.0], "elements": "O O O Si O Si O Si O O O Si Si O Si O Si O O Si O O O Si Si O O O Si Si O Si O Si O Si O Si O Si O O Si O Si O O O O Si O O O O O O O O O O Si O Si O Si O O O O O Si O Hf Hf O Hf O O O O O O Hf O Hf Hf O Hf O Hf O O O O O Hf Hf Hf O O Hf O Hf O O O O Hf Hf O O O Hf O O O Hf O O Hf O O O Hf O O O O O O Hf O Hf O O O Hf O O Hf O O Hf O Ca O Sm O O Ca Sm O Ca Ca O Sm Sm O O O O O", "tags": "111010011010001111101001000000111001010101100100101101010011110010001110222112122122121111221112111212121121212122121122212221212111212212121221111111111111111111", "positions_angstrom": [[2.37, 5.859, 10.099], [4.657, 2.247, 12.256], [4.445, 0.546, 10.068], [3.048, 6.274, 8.711], [2.081, 3.312, 10.634], [3.704, 4.766, 6.246], [3.866, 1.414, 7.756], [4.476, 0.742, 11.668], [2.197, 8.155, 12.66], [5.513, 8.206, 5.631], [6.76, 7.99, 12.713], [8.765, 9.824, 6.564], [5.03, 0.634, 8.573], [2.208, 0.648, 5.807], [1.978, 9.548, 11.93], [8.232, 9.844, 11.666], [5.685, 7.328, 9.315], [9.557, 7.5, 11.73], [8.427, 1.667, 10.092], [8.962, 6.721, 6.755], [7.277, 8.496, 17.614], [8.94, 5.704, 8.035], [10.147, 10.12, 5.719], [6.691, 9.16, 11.634], [7.987, 1.631, 8.55], [7.657, 6.452, 5.784], [0.04, 3.918, 9.192], [5.44, 9.821, 7.682], [5.764, 9.775, 6.075], [8.961, 4.293, 8.831], [3.105, 0.167, 12.299], [0.067, 10.162, 14.738], [0.771, 1.27, 9.554], [3.611, 1.467, 6.156], [2.461, 5.691, 5.643], [7.087, 4.333, 14.43], [8.666, 0.412, 7.754], [10.302, 4.693, 17.63], [1.766, 6.825, 7.89], [0.86, 10.167, 9.363], [6.324, 6.992, 7.829], [8.484, 4.84, 10.291], [2.287, 4.765, 11.323], [6.371, 1.542, 8.623], [6.106, 6.777, 6.223], [1.665, 10.336, 14.604], [8.414, 3.063, 7.901], [5.112, 5.533, 5.82], [2.028, 9.497, 10.281], [1.471, 6.856, 6.281], [6.302, 8.685, 10.106], [10.038, 9.262, 9.801], [4.819, 0.511, 5.479], [5.911, 6.161, 10.357], [8.879, 8.308, 7.16], [3.714, 4.758, 12.042], [3.632, 4.993, 7.866], [3.628, 3.132, 5.833], [5.815, 10.439, 12.149], [4.094, 5.382, 17.442], [9.649, 9.079, 11.379], [10.326, 0.247, 16.258], [1.202, 9.896, 6.226], [1.726, 8.403, 5.746], [4.516, 3.701, 12.956], [1.096, 9.805, 7.83], [4.09, 7.516, 8.909], [7.354, 10.024, 5.747], [6.005, 4.398, 13.085], [1.045, 5.374, 12.137], [0.587, 2.725, 10.283], [10.402, 6.494, 6.013], [4.176, 9.133, 23.087], [9.432, 9.128, 23.099], [5.322, 0.38, 23.521], [3.278, 9.191, 19.324], [7.004, 3.931, 19.841], [0.396, 2.128, 21.702], [1.708, 7.319, 19.861], [5.648, 5.632, 21.702], [5.318, 3.883, 23.516], [9.651, 1.525, 18.4], [4.172, 5.629, 23.086], [8.178, 2.128, 21.516], [5.48, 0.519, 17.177], [1.514, 0.38, 21.984], [7.834, 2.906, 14.214], [4.161, 5.609, 15.502], [1.261, 5.493, 17.971], [5.731, 3.905, 17.973], [0.399, 9.13, 21.704], [8.174, 5.632, 21.515], [1.762, 0.318, 19.851], [7.115, 2.406, 17.708], [1.85, 3.8, 19.896], [1.508, 7.379, 21.98], [8.203, 2.249, 19.414], [3.167, 2.17, 19.271], [6.858, 7.413, 19.875], [2.882, 0.385, 23.459], [0.693, 0.362, 18.073], [0.076, 7.374, 23.514], [2.905, 5.462, 19.343], [5.318, 7.38, 23.517], [7.991, 5.608, 14.049], [7.319, 0.383, 19.764], [8.136, 0.38, 23.477], [5.626, 7.361, 17.898], [4.173, 2.129, 23.088], [2.507, 6.599, 15.072], [2.921, 5.626, 21.497], [4.62, 9.157, 17.681], [1.51, 3.878, 21.981], [2.927, 9.141, 21.499], [4.5, 2.36, 17.443], [5.654, 9.133, 21.707], [0.362, 7.507, 18.408], [2.0, 1.811, 17.652], [2.879, 3.881, 23.455], [9.43, 2.126, 23.098], [0.393, 5.627, 21.698], [9.436, 7.306, 19.812], [8.133, 7.381, 23.472], [6.764, 3.881, 21.998], [0.075, 3.877, 23.516], [4.306, 0.475, 19.311], [2.926, 2.128, 21.498], [1.871, 8.994, 17.774], [2.879, 7.382, 23.449], [10.051, 8.59, 14.676], [8.123, 9.016, 19.373], [9.478, 6.158, 17.532], [9.428, 5.626, 23.098], [4.15, 7.27, 19.328], [8.132, 3.879, 23.472], [8.182, 9.138, 21.516], [8.207, 5.735, 19.374], [0.08, 0.377, 23.519], [4.334, 3.926, 19.477], [6.768, 0.381, 22.001], [7.132, 0.23, 16.091], [5.652, 2.13, 21.708], [6.763, 7.381, 21.999], [9.489, 4.134, 19.0], [3.224, 8.916, 15.602], [4.337, 0.334, 15.647], [8.727, 1.804, 16.016], [3.784, 3.748, 14.405], [6.079, 4.407, 15.72], [2.8, 1.842, 15.508], [0.802, 6.937, 13.698], [0.345, 9.903, 12.153], [7.564, 8.575, 15.246], [0.041, 6.297, 10.082], [9.476, 0.688, 14.043], [8.607, 1.701, 12.281], [7.413, 6.006, 11.887], [6.782, 5.666, 17.946], [9.873, 9.294, 18.47], [10.343, 2.654, 11.684], [10.146, 3.678, 16.43], [5.256, 7.256, 15.809]]}, "structure_after_r2SCAN": {"cell_angstrom": [10.5, 10.5, 29.0], "elements": "O O O Si O Si O Si O O O Si Si O Si O Si O O Si O O O Si Si O O O Si Si O Si O Si O Si O Si O Si O O Si O Si O O O O Si O O O O O O O O O O Si O Si O Si O O O O O Si O Hf Hf O Hf O O O O O O Hf O Hf Hf O Hf O Hf O O O O O Hf Hf Hf O O Hf O Hf O O O O Hf Hf O O O Hf O O O Hf O O Hf O O O Hf O O O O O O Hf O Hf O O O Hf O O Hf O O Hf O Ca O Sm O O Ca Sm O Ca Ca O Sm Sm O O O O O", "tags": "111010011010001111101001000000111001010101100100101101010011110010001110222112122122121111221112111212121121212122121122212221212111212212121221111111111111111111", "positions_angstrom": [[2.409, 5.822, 10.095], [4.598, 2.11, 12.134], [4.428, 0.416, 10.037], [3.048, 6.274, 8.711], [2.126, 3.235, 10.506], [3.704, 4.766, 6.246], [3.866, 1.414, 7.756], [4.436, 0.584, 11.634], [2.21, 7.893, 12.478], [5.513, 8.206, 5.631], [6.709, 7.904, 12.754], [8.765, 9.824, 6.564], [5.03, 0.634, 8.573], [2.208, 0.648, 5.807], [1.962, 9.362, 11.924], [8.208, 9.726, 11.633], [5.665, 7.256, 9.314], [9.458, 7.366, 11.61], [8.448, 1.643, 10.07], [8.962, 6.721, 6.755], [7.289, 8.021, 17.528], [8.94, 5.704, 8.035], [10.147, 10.12, 5.719], [6.678, 9.056, 11.655], [7.987, 1.631, 8.55], [7.657, 6.452, 5.784], [0.04, 3.918, 9.192], [5.44, 9.821, 7.682], [5.764, 9.775, 6.075], [8.961, 4.293, 8.831], [3.09, -0.006, 12.299], [0.027, 9.793, 14.62], [0.739, 1.227, 9.515], [3.611, 1.467, 6.156], [2.461, 5.691, 5.643], [7.006, 4.093, 14.45], [8.666, 0.412, 7.754], [10.357, 4.214, 17.534], [1.766, 6.825, 7.89], [0.841, 10.123, 9.364], [6.324, 6.992, 7.829], [8.454, 4.765, 10.28], [2.289, 4.662, 11.246], [6.371, 1.542, 8.623], [6.106, 6.777, 6.223], [1.634, 9.83, 14.446], [8.414, 3.063, 7.901], [5.112, 5.533, 5.82], [2.003, 9.441, 10.268], [1.471, 6.856, 6.281], [6.326, 8.558, 10.132], [10.014, 9.206, 9.762], [4.819, 0.511, 5.479], [5.808, 6.041, 10.312], [8.879, 8.308, 7.16], [3.656, 4.635, 12.078], [3.632, 4.993, 7.866], [3.628, 3.132, 5.833], [5.784, 10.325, 12.13], [4.08, 4.953, 17.412], [9.607, 8.946, 11.321], [10.365, -0.203, 16.167], [1.202, 9.896, 6.226], [1.726, 8.403, 5.746], [4.434, 3.5, 12.919], [1.096, 9.805, 7.83], [4.09, 7.516, 8.909], [7.354, 10.024, 5.747], [5.923, 4.178, 13.111], [0.969, 5.196, 11.984], [0.602, 2.682, 10.241], [10.402, 6.494, 6.013], [4.206, 8.616, 22.986], [9.462, 8.611, 22.998], [5.352, -0.137, 23.42], [3.294, 8.713, 19.223], [7.029, 3.436, 19.746], [0.426, 1.611, 21.601], [1.735, 6.828, 19.762], [5.678, 5.115, 21.601], [5.348, 3.366, 23.415], [9.639, 1.025, 18.316], [4.202, 5.113, 22.985], [8.208, 1.611, 21.415], [5.46, 0.081, 17.071], [1.544, -0.137, 21.883], [7.841, 2.732, 14.197], [4.1, 5.208, 15.487], [1.296, 5.013, 17.894], [5.715, 3.432, 17.909], [0.429, 8.613, 21.603], [8.204, 5.115, 21.414], [1.78, -0.188, 19.752], [7.048, 1.881, 17.655], [1.862, 3.3, 19.787], [1.538, 6.862, 21.879], [8.185, 1.726, 19.332], [3.168, 1.687, 19.163], [6.885, 6.906, 19.774], [2.912, -0.132, 23.358], [0.693, -0.138, 17.99], [0.106, 6.858, 23.413], [2.922, 4.982, 19.268], [5.348, 6.864, 23.416], [7.825, 5.451, 14.17], [7.33, -0.132, 19.678], [8.166, -0.136, 23.376], [5.645, 6.891, 17.835], [4.203, 1.613, 22.988], [2.492, 6.27, 15.069], [2.951, 5.11, 21.396], [4.637, 8.692, 17.571], [1.54, 3.361, 21.881], [2.957, 8.624, 21.398], [4.458, 1.925, 17.348], [5.684, 8.616, 21.606], [0.381, 7.014, 18.323], [1.991, 1.307, 17.552], [2.909, 3.364, 23.354], [9.46, 1.609, 22.998], [0.423, 5.11, 21.598], [9.456, 6.794, 19.71], [8.163, 6.864, 23.371], [6.794, 3.364, 21.897], [0.105, 3.36, 23.415], [4.323, 0.003, 19.202], [2.956, 1.611, 21.397], [1.883, 8.508, 17.674], [2.909, 6.865, 23.348], [9.874, 8.285, 14.508], [8.146, 8.51, 19.274], [9.516, 5.665, 17.417], [9.458, 5.109, 22.997], [4.181, 6.817, 19.262], [8.162, 3.362, 23.371], [8.212, 8.621, 21.415], [8.225, 5.224, 19.271], [0.11, -0.14, 23.418], [4.349, 3.442, 19.414], [6.798, -0.136, 21.9], [7.082, -0.24, 15.969], [5.682, 1.613, 21.607], [6.793, 6.864, 21.898], [9.499, 3.63, 18.86], [3.261, 8.497, 15.555], [4.296, -0.066, 15.556], [8.723, 1.41, 15.972], [3.684, 3.418, 14.348], [5.986, 3.974, 15.71], [2.747, 1.434, 15.41], [0.795, 6.681, 13.66], [0.322, 9.686, 12.131], [7.492, 8.085, 15.139], [0.084, 6.26, 10.029], [9.54, 0.443, 13.979], [8.624, 1.606, 12.28], [7.345, 5.873, 11.895], [6.79, 5.182, 17.86], [9.888, 8.797, 18.382], [10.426, 2.578, 11.673], [10.274, 3.221, 16.314], [5.255, 6.795, 15.733]]}, "notes_on_the_results": {"known_limit": "Where our DFT code holds a lanthanide's 4f shell in the core, it uses pslibrary's PAW files with an added f projector. That projector was set by agreement with VASP, so a repeat in VASP isn't wholly independent. "}, "run_times": ["melt and quench of 2 cells with the learned potential PET-MAD, 64 runs (162 atoms): 2,143 to 5,808 s each on 4 vCPUs (AMD EPYC, Intel Xeon).", "r²SCAN relaxation in our DFT code, 128 runs (162 atoms): 126 to 911 s each on 16 vCPUs (AMD EPYC, Intel Xeon).", "HSE06 single point in our DFT code, 4 runs (162 atoms): 661 to 1,191 s each on 16 vCPUs (AMD EPYC, Intel Xeon)."]}